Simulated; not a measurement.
{"formula": "Co2In2O7", "space_group": "I4_1/amd", "property": "band gap and magnetic moments under pressure", "method": {"name": "r²SCAN+U (U = 2.3 eV on Co), from cells of slightly less and more volume with the shape and atoms relaxed, at 0 K", "program": "dft", "known_error": "In our tests of r²SCAN on nine mostly stiff crystals without moments, the gap's dE/d ln V was on average 1.0 eV from the measured one and its dE/dP 7 meV per GPa, though a soft crystal's error per GPa can be many times that, and those tests say nothing of a magnet's slopes."}, "notes": ["The remaining notes are on the crystal's structure and ground state.", "In our tests on oxides, the gap in r²SCAN with a U missed measured ones by 0.5 eV on average, and was about as often too wide as too narrow.", "r²SCAN+U can choose the wrong magnetic order, or give one to a crystal that really has none.", "With a U, an order of the d orbitals can distort a crystal far more than it really does."], "caution": "Some of these results are doubtful; see the notes after them.", "values": {"gap_slope_with_pressure_meV_per_GPa": -4.4, "gap_slope_with_log_volume_eV": 0.97, "least_direct_gap_slope_with_log_volume_eV": 0.97, "log_moment_slope_with_log_volume": 1.75, "hydrostatic_bulk_modulus_GPa": 222}, "structure": {"origin_choice": 2, "cell": {"a": 6.836, "c": 9.549}, "sites": [["Co", "8c", 0, 0, 0], ["In", "8d", 0, 0, 0.5], ["O", "4b", 0, 0.25, 0.375], ["O", "8e", 0, 0.25, 0.0822], ["O", "16g", 0.2034, 0.4534, 0.875]], "relaxed_in": "r²SCAN+U (U = 2.3 eV on Co)", "starting_structure": "a calculated one from the Materials Project"}, "ground_state": {"method": "r²SCAN+U", "program": "dft", "energy_above_hull_meV_per_atom": 73, "band_gap_eV": 0.93, "magnetic_order": "antiferromagnetic"}, "notes_on_the_results": {"notes": ["With 2% less and more volume (steps of 0.02 in ln V), and the shape and atoms relaxed, in the same magnetic order, the pressure changes by +4.66 and −4.22 GPa, which is a bulk modulus of 222 GPa. Each 1% of volume changes a by 0.34% and c by 0.33%.", "The r²SCAN+U gap changes by −22 meV when squeezed and by +17 meV when stretched, so dE/d ln V is 0.97 eV and dE/dP is −4.4 meV per GPa.", "The gap stays direct, so the least direct gap has nearly the same slope.", "The integral of the spin density's size, which is 0.25 μB per atom, changes by −3.27% when squeezed and by +3.73% when stretched, so d ln m/d ln V is 1.75.", "A slope of under 1 eV in the volume is within the method's error, so even its sign is unsure.", "The remaining notes are on the crystal's structure and ground state.", "The crystal's relaxation began in space group Fd-3m with 22 atoms in the primitive cell, and didn't keep that symmetry."]}, "run_times": {"this_property": ["r²SCAN+U relaxation in a fixed cell, 5 runs (44 atoms, 96 k-points, spin-polarised): from 49 s (4 steps) to 82 s (2 steps) on 16 vCPUs, summing to 5.3 min.", "r²SCAN+U single point with band energies, 3 runs (44 atoms, 96 k-points, spin-polarised): from 28 s (bands at 21 k-points) to 47 s (bands at 46 k-points) on 16 vCPUs, summing to 2.0 min.", "Together these used 1.9 vCPU-hours."]}}